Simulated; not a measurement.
{"formula": "Hf2V4Ga3C3", "space_group": "C2/c", "property": "Bader charges", "method": {"name": "r²SCAN, with Bader's analysis of the density", "program": "our DFT code", "known_error": "In our tests on over 100 crystals, our DFT code's and VASP's mean charges of an element differed by 0.01 e in the median, and by about 0.3 e at most, in perchlorates, where our DFT code's match a calculation with all the electrons."}, "notes": ["A Bader charge is not an oxidation state: in a salt it's usually smaller, and in an alloy it also counts how the atoms share the space.", "Our own script averages the atoms' charges, and gives any maximum of the density on a bond between two like atoms of a non-metal or metalloid to those atoms.", "Electrons between the atoms, as in an electride, count as an atom's unless the density has a maximum there.", "The values leave out spin–orbit coupling."], "values": {"mean_charges_e": {"Hf": 1.66, "V": 1.19, "Ga": -0.79, "C": -1.9}, "mean_basin_volumes_Å3": {"Hf": 13.7, "V": 9.5, "Ga": 18.2, "C": 11.3}}, "structure": {"cell": {"a": 9.058, "b": 5.219, "c": 13.374, "beta": 103.22}, "sites": [["Hf", "8f", 0.0425, 0.0803, 0.8893], ["V", "8f", 0.1101, 0.4083, 0.0785], ["V", "8f", 0.2274, 0.4211, 0.4215], ["Ga", "4e", 0, 0.4573, 0.25], ["Ga", "8f", 0.2305, 0.1454, 0.252], ["C", "4c", 0.25, 0.25, 0], ["C", "8f", 0.0852, 0.2554, 0.5]], "relaxed_in": "r²SCAN", "starting_structure": "a calculated one from the Open Quantum Materials Database"}, "ground_state": {"method": "r²SCAN", "program": "our DFT code", "energy_above_hull_meV_per_atom": 0, "magnetic_order": "none"}, "run_times": {"this_property": ["Our DFT code, r²SCAN single point with Bader charges (24 atoms, 300 k-points): 72 s on 16 vCPUs (Intel Xeon)."]}}